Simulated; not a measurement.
{"formula": "Co2FeSi", "space_group": "Fm-3m", "property": "surface energy and work function", "of": {"face": "(1 1 1)", "termination": "half a plane of Fe, with Co at 0.81 Å beneath it as cut"}, "method": {"name": "r²SCAN on a slab", "program": "dft", "known_error": "In our r²SCAN tests on four faces of Fe and Ni, work functions were 0.25 to 1.0 eV too low, and Fe's mean surface energy matched measurement; other magnets' are untested."}, "notes": ["The slab was started in the crystal's magnetic order, and no other was tried at the face.", "The surface stress is rough: in our test on one face of a metal, it went from 0.8 to 1.9 N/m with the mesh and the thickness.", "The moments are sizes, for each element's outermost atoms, however deep those lie. Each is within a sphere whose radius is about 0.4 of its atom's shortest bond, so a change in that bond at the face changes the value by that alone.", "The cut leaves half of one plane on each side, and a face that ends in a whole plane can have very different values.", "The cut breaks 29.5 Co–Fe (2.43 Å), 22.1 Co–Co (2.80 Å), 22.1 Fe–Si (2.80 Å) and 14.7 Co–Si (2.43 Å) bonds per nm², for the two new faces together.", "The slab is bare and stoichiometric. A learned potential (PET-OMat) chose its cut and starting positions, from which r²SCAN relaxed it. A reconstruction may have been missed, and no other thickness was tried.", "The remaining notes are on the crystal's structure and ground state.", "r²SCAN can give a metal moments that are too large, or that the real one lacks, and can choose the wrong order."], "structure": {"cell": {"a": 5.6}, "sites": [["Co", "8c", 0.25, 0.25, 0.25], ["Fe", "4a", 0, 0, 0], ["Si", "4b", 0.5, 0.5, 0.5]], "relaxed_in": "r²SCAN", "starting_structure": "a calculated one from the Materials Project", "slab": {"atoms": 32, "thickness_A": 12.9, "surface_cell": {"a": 3.96, "b": 6.86, "gamma": 90.0}}}, "values": {"surface_energy_J_per_m2": 2.86, "work_function_eV": 3.99, "tensile_surface_stress_averaged_over_directions_N_per_m": 3.3, "outer_atoms_move_out_from_slab_middle_A": {"Fe": -0.14}, "moment_within_spheres_of_topmost_atoms_μB": {"Fe": 3.08, "Co": 1.42}, "their_moment_within_spheres_in_the_crystal_μB": {"Fe": 3.1, "Co": 1.54}}, "ground_state": {"method": "r²SCAN", "program": "dft", "energy_above_hull_meV_per_atom": 0, "magnetic_order": "ferromagnetic"}, "notes_on_the_results": {"notes": ["Another cut of this face gives 2.68 J/m², as the mean of its two sides."]}, "run_times": {"this_property": ["The learned potential PET-OMat, first guess at the structure, which DFT may not use (4 atoms): 7 s on 4 vCPUs (Intel Xeon).", "The learned potential PET-OMat, screening and relaxations of candidate slabs, 3 runs (at most 96 atoms): from 22 s (1 face) to 52 s (7 faces) on 16 vCPUs (Intel Xeon), summing to 96 s.", "r²SCAN relaxation in a fixed cell, 5 runs (spin-polarised, cell with vacuum): from 52 s (16 atoms, 100 k-points, 4 steps) to 5.9 min (32 atoms, 60 k-points, 5 steps) on 16 vCPUs (AMD EPYC), summing to 16 min.", "r²SCAN single point, 7 runs (spin-polarised): from 36 s (16 atoms, 196 k-points, cell with vacuum) to 7.1 min (32 atoms, 112 k-points, cell with vacuum) on 16 vCPUs, summing to 17 min.", "r²SCAN single point, 3 runs (4 atoms, spin-polarised): from 61 s (4,116 k-points) to 2.1 min (4,620 k-points) on 4 vCPUs (AMD EPYC), summing to 4.3 min.", "Together these used 9.5 vCPU-hours.", "These runs were for 5 cuts of its faces together."]}}